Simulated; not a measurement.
{"formula": "Sr2Al2SiO7", "space_group": "P2_1", "property": "elastic stiffness", "method": {"name": "r²SCAN, from the stresses under strains of about 1% with the atoms relaxed, at 0 K", "program": "dft", "known_error": "In our tests of r²SCAN on semiconductors and insulators without moments, the bulk modulus was typically 6% from the measured one (167 crystals), and the shear modulus 4%, mostly too high (57)."}, "notes": ["The constants are the independent ones, in Voigt's notation, with x along a and y in the plane of a and b.", "The first three moduli are a polycrystal's, as Hill's means of Reuss's and Voigt's bounds, and they give the sound speeds and the Debye temperature. The hydrostatic bulk modulus is a single crystal's, in the limit of zero pressure. The minimum conductivity is Cahill's estimate of what vibrations alone would carry in the same solid fully disordered, at high temperature, and isn't the crystal's.", "An elastically stable crystal can still have unstable vibrations.", "The remaining notes are on the crystal's structure and ground state.", "The gap in r²SCAN is typically 20 to 30% too narrow, by our tests."], "values": {"bulk_modulus_GPa": 106, "shear_modulus_GPa": 56.6, "young_modulus_GPa": 144, "poisson_ratio": 0.27, "elastically_stable": true, "elastic_constants_GPa": {"C11": 162, "C12": 61.7, "C13": 60.7, "C22": 200, "C23": 77.0, "C33": 198, "C44": 72.8, "C55": 47.7, "C66": 46.7, "C15": -0.5, "C25": -1.6, "C35": 1.5, "C46": 0.7}, "density_g_per_cm3": 3.79, "hydrostatic_bulk_modulus_GPa": 105, "bulk_modulus_bounds_GPa": [105, 107], "shear_modulus_bounds_GPa": [55.7, 57.5], "universal_anisotropy_index": 0.17, "bulk_over_shear_modulus": 1.87, "young_moduli_along_x_y_z_GPa": [135, 160, 158], "linear_compressibilities_along_x_y_z_per_TPa": [4.12, 2.67, 2.75], "longitudinal_sound_speed_km_per_s": 6.92, "transverse_sound_speed_km_per_s": 3.87, "mean_sound_speed_km_per_s": 4.3, "debye_temperature_K": 538, "minimum_lattice_thermal_conductivity_W_per_m_K": 1.4}, "structure": {"cell": {"a": 5.268, "b": 7.836, "c": 7.846, "beta": 89.62}, "sites": [["Sr", "2a", 0.0042, 0, 0.0976], ["Sr", "2a", 0.0164, 0.6779, 0.4224], ["Al", "2a", 0.4669, 0.4763, 0.6074], ["Al", "2a", 0.499, 0.3344, 0.2466], ["Si", "2a", 0.4571, 0.1924, 0.8915], ["O", "2a", 0.2077, 0.9774, 0.388], ["O", "2a", 0.2392, 0.6932, 0.1045], ["O", "2a", 0.3141, 0.6655, 0.6788], ["O", "2a", 0.3186, 0.42, 0.4139], ["O", "2a", 0.3196, 0.2529, 0.0718], ["O", "2a", 0.3274, 0.0066, 0.8467], ["O", "2a", 0.3386, 0.3222, 0.7499]], "relaxed_in": "r²SCAN", "starting_structure": "a calculated one from the Materials Project"}, "ground_state": {"method": "r²SCAN", "program": "dft", "energy_above_hull_meV_per_atom": 0, "magnetic_order": "none"}, "run_times": {"this_property": ["r²SCAN relaxation in a fixed cell for the elastic constants, 9 runs (24 atoms, 54 k-points): from 11 s (1 step) to 37 s (5 steps) on 16 vCPUs (AMD EPYC), summing to 4.1 min."]}}